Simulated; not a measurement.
{"formula": "MgAgZn", "space_group": "Immm", "property": "orbital make-up of the electronic states", "method": {"name": "r²SCAN, with Löwdin's projections of the states", "program": "our DFT code", "known_error": "In our tests on 61 crystals, our DFT code and VASP agreed within 0.05 eV on a centre and 1 point on a share nine times in ten, but another choice of orbitals often changes a share by 10 to 60% of itself, and typically moves a centre by 0.1 eV, or by 0.3 for an early metal's d and 0.7 for a metal's p."}, "notes": ["Our DFT code projects the states on free atoms' orbitals, made orthogonal by Löwdin's method, and our own script averages over energy, so counts and shares are approximate.", "A shell's centre is the mean energy of the middle 80% of its filled states, over all its element's atoms, and its marks are the means around their 10% and 90% points. Its count includes its share of the bonds, so a formally empty shell has one too.", "In our tests against measurement (in arXiv:1505.05245 and arXiv:2007.11150), r²SCAN put the d states of Zn and Cd 1.6 to 3.2 eV too high.", "Energies are from the Fermi level, and states are counted down to −12 eV, or −17 for Zn 3d. A shell may have gaps between its marks, so its centre is a mean and needn't be a level. Weight in a distant band can pull a mark far out, and the centre too.", "Densities of states are of both spins, and are converged to about 5%, except beside narrow peaks and in dips. Those at the Fermi level are averaged over about 0.1 eV, so beside a steep edge they take in its tail."], "caution": "Some of these results are doubtful; see the notes after them.", "values": {"filled_shells": {"Ag 4d": {"electrons_per_atom": 9.9, "centre_eV": -5.38, "lower_mark_eV": -6.3, "upper_mark_eV": -4.5}, "Zn 3d": {"electrons_per_atom": 10.0, "centre_eV": -7.68, "lower_mark_eV": -8.0, "upper_mark_eV": -7.2}}, "states_at_the_fermi_level_per_eV_per_atom": 0.28, "mean_states_per_eV_per_atom_in_ranges_from_the_fermi_level": {"−1.5 to 0 eV": 0.29, "−0.3 to 0 eV": 0.26, "0 to 0.3 eV": 0.26, "0 to 1.5 eV": 0.24}, "shares_at_the_fermi_level_percent": {"Ag 4d": 4, "Zn 3d": 1, "the rest": 96}, "states_at_the_fermi_level_per_eV_per_atom_of_its_element": {"Ag 4d": 0.03, "Zn 3d": 0.005}}, "structure": {"cell": {"a": 4.504, "b": 5.822, "c": 7.88}, "sites": [["Mg", "4g", 0, 0.2512, 0], ["Ag", "4i", 0, 0, 0.3253], ["Zn", "4j", 0.5, 0, 0.1601]], "relaxed_in": "r²SCAN", "starting_structure": "a guess, made by putting other elements into another crystal's structure, and relaxing or resizing it with learned potentials"}, "ground_state": {"method": "r²SCAN", "program": "our DFT code", "energy_above_hull_meV_per_atom": 52, "magnetic_order": "none"}, "notes_on_the_results": {"notes": ["Within 1.5 eV of the Fermi level the density of states, per eV and atom and averaged over about 0.1 eV, is highest (0.33) at −1.20 eV. Within 1.5 eV of the Fermi level it is lowest (0.23) at +1.25 eV.", "The rest of the states lies in shells that aren't named, such as most elements' outer s, or in no orbital, as between the atoms. At the Fermi level it is so large that the named shells are a poor description. Most metals' empty p shells aren't projected on, so their neighbours' counts and shares take in part of that weight.", "The remaining notes are on the crystal's structure and ground state.", "The crystal lies 52 meV per atom above another structure of this formula, one built by analogy with a form of MgCuZn, in space group Imma."]}, "run_times": {"this_property": ["Our DFT code, r²SCAN single point with density of states (6 atoms, 10×10×10 k-mesh, 18×18×18 k-mesh for the density of states): 41 s on 16 vCPUs (Intel Xeon)."]}}